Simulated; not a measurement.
{"material": "amorphous Ta₆₉Hf₃₁ oxide", "family": "optical oxide films and glasses", "design": {"base": "Ta", "second": "Hf", "second_percent": 31, "third": null, "third_percent": 0, "fourth": null, "fourth_percent": 0}, "nominal_atomic_percent": {"Hf": 9.27, "O": 70.1, "Ta": 20.63}, "method": "One cell of this glass, which learned potentials quenched from the melt and DFT then relaxed. One cell's values scatter about the glass's. Springs kept the hot anions from pairing. So fast a quench leaves more disorder than a real glass has, and the composition may really crystallise or unmix. VASP then calculated the cells in r²SCAN+rVV10 at one k-point, without spin. A cell counts as relaxed if no force is over 0.15 eV/Å. A learned potential proposes how the ions follow a strain or a field, and directions in which it slides are pinned. That can leave one cell's modulus a fifth too high. The moduli are Voigt's averages, an upper bound. Neighbours are counted within 1.32 times the cation's usual distance to its three nearest anions, and their means are over the cations. The mean bond length averages each kind of bond's median. The formation energy is from the elements' crystals and molecules, whose runs had their own cutoff and k-meshes, with no correction. The electrons' responses are plain r²SCAN's. The spectrum is of independent electrons on a finer mesh, with the empty bands raised by HSE06's shift. Tauc's line is fitted where α is 30,000 to 200,000 per cm, and no gap is given where it ends well below the cells' lowest transitions. The index is at 633 nm, from ε∞ in a finite field, with that spectrum's dispersion.", "check_against_measurements": {"summary": "Against measurements on dense films and bulk glasses of oxides and oxynitrides, this method's mean error, and its root-mean-square error in a change, were: density 1% low and 5% (45 cases); Young's modulus 18% low and 21% (29 cases); index 1% high and 3% (34 cases); dielectric constant κ 3% low and 37% (76 cases); Tauc gap 13% low and 23% (31 cases, and 1 with no value). Over amorphous materials of all sorts, they were 1% high and 2% for 50 bond lengths, and 1% high and 13% for 53 coordination numbers. No formation energy or thermal conductivity was compared.", "properties": {"density": {"bar": "met", "least_change_taken_as_resolved": "12%"}, "Young's modulus": {"bar": "missed, with an error in a change of 21% (23% among films), against a bar of 11% and 64% for predicting no change", "least_change_taken_as_resolved": "26%"}, "refractive index": {"bar": "missed, with an error in a change of 4.1% among films, against a bar of 3.5% and 19% for predicting no change", "least_change_taken_as_resolved": "7%"}, "dielectric constant κ": {"bar": "missed, with an error in a change of 37% (45% among films), against a bar of 15% and 90% for predicting no change", "least_change_taken_as_resolved": "57%"}, "Tauc gap": {"bar": "missed, with an error in a change of 23%, against a bar of 9% and 39% for predicting no change", "least_change_taken_as_resolved": "26%"}, "mean bond length": {"bar": "missed, with an error in a change of 2.7% among films, against a bar of 2% and 22% for predicting no change", "least_change_taken_as_resolved": "4%"}, "mean coordination number": {"bar": "missed, with an error in a change of 13% (15% among films), against a bar of 10% and 69% for predicting no change", "least_change_taken_as_resolved": "17%"}}}, "atoms_in_the_cell": {"Hf": 9, "O": 68, "Ta": 20}, "density_g_per_cm3": 8.256, "youngs_modulus_gpa": 95.578, "mean_coordination": 5.897, "mean_bond_length_angstrom": 2.01, "formation_energy_ev_per_atom": -3.216, "static_dielectric_constant": 18.382, "refractive_index": 2.12, "tauc_gap_ev": 4.817, "bulk_modulus_gpa": 81.251, "shear_modulus_gpa": 36.649, "electronic_dielectric_constant": 4.322, "hse06_gap_between_levels_at_gamma_ev": 4.553, "failures": [], "structure_from_the_learned_potential": {"cubic_cell_side_angstrom": 11.028, "positions_angstrom": {"Hf": [[1.088, 10.05, 1.541], [2.056, 0.101, 9.274], [6.618, 3.798, 0.658], [3.467, 3.564, 9.7], [5.884, 2.879, 6.554], [9.78, 5.065, 2.096], [9.254, 8.355, 0.996], [5.232, 1.134, 9.899], [4.794, 9.532, 7.221]], "O": [[4.973, 10.989, 0.479], [0.992, 0.089, 7.593], [5.024, 6.823, 5.345], [9.547, 4.675, 4.142], [1.105, 5.542, 8.993], [3.317, 1.124, 3.639], [10.566, 10.282, 5.136], [2.935, 3.65, 3.3], [8.759, 0.367, 9.643], [4.878, 3.113, 0.049], [1.601, 4.275, 5.301], [8.41, 8.311, 10.189], [10.047, 10.336, 0.887], [4.474, 1.73, 5.802], [10.789, 8.634, 2.527], [7.23, 5.988, 4.496], [1.212, 1.0, 1.509], [2.641, 6.582, 0.05], [10.924, 2.976, 7.57], [7.459, 9.853, 1.15], [4.285, 4.226, 5.752], [5.821, 4.921, 2.157], [1.223, 6.911, 4.331], [8.66, 4.41, 6.668], [10.958, 8.175, 8.638], [8.8, 9.351, 7.521], [1.876, 3.822, 0.062], [9.549, 0.845, 7.426], [3.641, 6.243, 3.232], [0.91, 5.522, 2.078], [4.198, 5.479, 9.158], [3.385, 9.453, 1.968], [8.229, 3.771, 2.013], [8.73, 6.713, 1.924], [3.194, 1.56, 10.041], [0.645, 1.662, 9.821], [9.347, 5.942, 9.174], [10.484, 4.484, 0.239], [5.397, 10.242, 3.2], [10.851, 7.26, 0.193], [7.193, 1.591, 7.215], [6.198, 4.855, 7.381], [3.904, 10.728, 8.517], [2.671, 6.126, 6.935], [6.968, 4.928, 10.131], [2.542, 3.511, 7.882], [1.665, 9.878, 10.725], [9.756, 1.96, 0.201], [2.577, 8.183, 8.738], [1.545, 1.659, 5.484], [5.926, 7.752, 2.437], [9.683, 7.547, 4.939], [7.01, 1.714, 0.139], [10.753, 3.085, 2.44], [1.226, 8.626, 6.171], [8.079, 6.775, 7.238], [4.975, 8.219, 10.902], [9.86, 1.917, 4.973], [5.076, 2.644, 8.492], [1.653, 9.834, 3.633], [3.784, 9.68, 5.534], [8.712, 3.258, 9.082], [8.46, 1.195, 2.537], [11.025, 6.036, 6.776], [7.154, 2.885, 4.715], [4.936, 7.61, 7.939], [6.501, 10.095, 6.523], [6.365, 10.647, 9.081]], "Ta": [[3.572, 10.339, 3.783], [0.21, 8.547, 4.414], [5.338, 9.484, 1.433], [8.77, 5.925, 5.507], [8.702, 2.712, 3.769], [7.982, 4.918, 8.472], [8.427, 0.504, 0.776], [1.048, 4.365, 7.182], [9.914, 1.835, 9.086], [1.25, 7.406, 7.497], [11.003, 0.754, 6.108], [9.131, 7.839, 8.57], [5.598, 6.276, 3.401], [4.594, 5.864, 6.834], [2.051, 5.374, 3.568], [7.691, 10.905, 7.784], [3.855, 7.247, 9.79], [0.476, 2.572, 0.818], [0.87, 5.765, 10.863], [3.055, 2.623, 4.912]]}}, "structure_relaxed_by_dft": {"cubic_cell_side_angstrom": 10.829, "positions_angstrom": {"Hf": [[1.051, 9.83, 1.434], [2.013, 0.116, 8.973], [6.308, 3.833, 0.749], [3.27, 3.489, 9.445], [5.967, 2.819, 6.434], [9.608, 5.189, 2.032], [8.915, 8.238, 1.123], [5.14, 0.868, 9.092], [4.864, 9.064, 6.918]], "O": [[5.043, 10.707, 0.042], [0.312, 0.196, 7.858], [4.978, 7.094, 5.594], [9.392, 4.697, 4.064], [1.368, 4.752, 8.73], [3.106, 1.341, 3.599], [10.027, 10.232, 4.845], [3.078, 3.84, 3.491], [8.454, 0.194, 9.425], [4.489, 3.658, 0.131], [1.333, 4.138, 5.094], [8.348, 7.998, 10.017], [9.848, 10.099, 0.841], [4.525, 1.713, 5.679], [10.576, 8.418, 2.492], [7.022, 5.903, 4.724], [1.232, 0.955, 1.476], [2.251, 6.56, 10.552], [10.67, 2.654, 7.316], [7.286, 9.649, 1.098], [4.5, 4.224, 5.652], [5.711, 5.045, 2.308], [1.311, 7.025, 4.765], [8.631, 4.258, 6.61], [0.4, 7.479, 8.65], [9.063, 9.08, 7.483], [1.748, 3.892, 0.207], [8.968, 0.91, 7.039], [3.582, 6.472, 3.379], [0.829, 5.547, 2.373], [4.009, 5.396, 8.841], [3.249, 9.425, 1.85], [8.026, 3.81, 2.038], [8.348, 6.692, 2.185], [3.244, 1.471, 9.767], [0.752, 1.784, 9.663], [9.637, 5.58, 9.07], [10.189, 4.286, 0.274], [5.231, 10.461, 2.941], [10.365, 6.853, 0.452], [6.561, 1.227, 7.515], [6.268, 4.724, 7.4], [3.802, 10.582, 7.97], [2.698, 5.913, 6.63], [7.033, 4.918, 10.103], [2.571, 3.177, 7.156], [1.698, 9.671, 10.388], [9.602, 1.785, 0.119], [2.787, 8.154, 8.112], [1.601, 1.34, 5.583], [5.835, 7.899, 2.58], [9.481, 7.494, 4.955], [6.818, 1.837, 0.217], [10.463, 3.033, 2.433], [0.954, 8.975, 6.208], [8.093, 6.586, 7.389], [4.767, 7.929, 0.026], [9.902, 2.065, 4.815], [4.903, 2.777, 8.375], [1.547, 9.772, 3.542], [3.752, 9.563, 5.308], [8.564, 2.99, 8.871], [8.323, 1.134, 2.496], [10.81, 5.893, 6.66], [7.159, 2.728, 4.734], [5.14, 7.361, 8.051], [6.61, 9.608, 6.063], [6.141, 9.817, 8.566]], "Ta": [[3.458, 10.361, 3.662], [0.099, 8.607, 4.366], [5.187, 9.41, 1.321], [8.702, 5.799, 5.476], [8.62, 2.692, 3.574], [7.995, 4.729, 8.461], [8.164, 0.547, 0.682], [0.917, 4.116, 6.969], [9.794, 1.523, 8.863], [1.386, 7.324, 6.92], [10.675, 0.796, 5.954], [9.301, 7.556, 8.533], [5.505, 6.399, 3.53], [4.66, 5.739, 6.875], [2.05, 5.437, 3.725], [7.597, 10.363, 7.459], [3.715, 7.178, 9.538], [0.474, 2.546, 0.828], [0.564, 5.574, 10.31], [3.021, 2.653, 5.054]]}}, "run_times": ["melt and quench on the learned potential PET-MAD-S 1.6 (with VASP's single points, to correct its pressure), 6 runs (97 atoms): 4,912 to 7,134 s each on 4 vCPUs (AMD EPYC, Intel Xeon).", "r²SCAN+rVV10 relaxation in VASP, 6 runs (97 atoms): 386 to 2,500 s each on 16 vCPUs (AMD EPYC, Intel Xeon).", "r²SCAN response to a field in VASP, 4 runs (97 atoms): 1,251 to 3,382 s each on 16 vCPUs (AMD EPYC, Intel Xeon).", "r²SCAN+rVV10 force constants in VASP, 4 runs (97 atoms): 611 to 1,064 s each on 16 vCPUs (AMD EPYC, Intel Xeon).", "r²SCAN+rVV10 elastic constants in VASP, 6 runs (97 atoms): 886 to 1,216 s each on 16 vCPUs (AMD EPYC, Intel Xeon).", "HSE06 levels in VASP, 4 runs (97 atoms): 233 to 316 s each on 16 vCPUs (AMD EPYC).", "r²SCAN optical spectrum in VASP, 4 runs (97 atoms): 556 to 943 s each on 16 vCPUs (AMD EPYC, Intel Xeon).", "r²SCAN response to a field in VASP (again, by damped steps, as the Born charges had missed their sum rule), 2 runs (97 atoms): 3,690 to 4,191 s each on 16 vCPUs (AMD EPYC)."]}